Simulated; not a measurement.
{"formula": "Na3PaSn2Te6", "space_group": "C2/m", "property": "spin–orbit splittings at the band edges", "method": {"name": "r²SCAN with spin–orbit coupling", "program": "dft", "known_error": "In our tests on 11 semiconductors with no atom heavier than tellurium, r²SCAN's split-off energies were typically 5% under the measured ones (in Carrier and Wei, arXiv:cond-mat/0403409), while its gaps are usually too narrow, and its spin splittings have had only one test against measurement (Sakano et al., arXiv:1205.3005)."}, "notes": ["The bands, and so the gap, were made self-consistent with spin–orbit coupling, with no atom moved.", "The crystal has an inversion, which with time reversal keeps every level twofold, so no band's spins are split.", "Coordinates of k are in the reciprocal axes of the conventional cell.", "The remaining notes are on the crystal's structure and ground state.", "Few compounds of Pa have been made, so a missing competing phase is likelier than usual.", "Without spin–orbit coupling, a narrow gap in r²SCAN+rVV10 of a compound of Sb, Te, Hg or Tl can be too wide as well as too narrow.", "With spin–orbit coupling a gap in r²SCAN+rVV10 is usually too narrow, so it needn't be nearer the real one than the gap without."], "structure": {"cell": {"a": 7.821, "b": 13.558, "c": 7.687, "beta": 109.9}, "sites": [["Na", "2a", 0, 0, 0], ["Na", "4g", 0, 0.3266, 0], ["Pa", "2d", 0, 0.5, 0.5], ["Sn", "4h", 0, 0.1652, 0.5], ["Te", "4i", 0.2594, 0, 0.7343], ["Te", "8j", 0.2376, 0.3402, 0.7341]], "relaxed_in": "r²SCAN+rVV10", "starting_structure": "a calculated one from the Alexandria database"}, "values": {"r²SCAN_gap_without_the_coupling_eV": 0.82, "r²SCAN_gap_with_the_coupling_eV": 0.64, "valence_top_at": "zone-boundary point k = (0, 1, 0)", "conduction_bottom_at": "near k = (0.67, 0, −0.08)", "valence_spin_splitting_meV": 0, "valence_spin_splitting_coefficient_α_eV_Å": 0, "conduction_spin_splitting_meV": 0, "conduction_spin_splitting_coefficient_α_eV_Å": 0}, "ground_state": {"method": "r²SCAN+rVV10", "program": "dft", "energy_above_hull_meV_per_atom": 0, "magnetic_order": "none"}, "notes_on_the_results": {"notes": ["Without the coupling, the conduction edge at the zone-boundary point k = (0, 1, 0.5) has three levels within 172 meV. With it, the second pair of levels there lies 224 meV higher than the first, and the third 297 meV higher. The closest fit to one threefold level has a split-off energy of 231 meV. That doesn't count as a value, since they may be unrelated f levels of Pa.", "Without the coupling, the valence edge isn't a threefold level that lies clear of the other bands, so it gets no split-off energy."]}, "run_times": {"this_property": ["r²SCAN single point (12 atoms, 3×3×3 k-mesh): 20 s on 4 vCPUs (Intel Xeon).", "r²SCAN single point (12 atoms, 5×5×5 k-mesh): 6 s on 16 vCPUs (AMD EPYC).", "r²SCAN single point with band energies, 3 runs (12 atoms, 4×4×4 k-mesh): from 6 s (bands at 26 k-points) to 52 s (bands at 96 k-points) on 16 vCPUs, summing to 82 s.", "r²SCAN+SOC single point with band energies (12 atoms, 36 k-points, with a search for the band edges over many further k-points): 11 s on 16 vCPUs (AMD EPYC).", "Together these used 28 vCPU-minutes."]}}